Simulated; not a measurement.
{"material": "CuAu(101) on TaN(10−10) (tungsten carbide structure)", "family": "metal films on conducting carbides and nitrides", "design": {"metal": "CuAu(101)", "substrate": "theta-TaN(10-10)"}, "interface": "CuAu(101) on TaN(10−10) (tungsten carbide structure)", "metal_structure": "L1₀", "model": "A clean film on a clean face, at 0 K. It is strained to a common cell with at least six of its atoms to a layer, and never to a smaller one or a multiple of that, even where the two lattices match, so it usually meets the face at many different sites. The work of adhesion is the work to part them, or twice the metal's surface energy if that is less. The contact angle follows from it by the Young–Dupré equation.", "method": "r²SCAN+rVV10 with PAW at 450 eV, in the DFT code. The learned potential PET-MAD searched for the face's reconstruction and the film's placing, and DFT relaxed the lowest that it found, with the ceramic's lower half held and the film's outer layers rigid. There is no dipole correction. Each material's crystal and surface energy, and an insulator's band edges, were calculated once beforehand, and aren't among this design's timed runs.", "check_against_measurements": {"summary": "The work of adhesion was compared with published wetting, mostly read at second hand (Samsonov 1980, Xiao 1996, Nicholas 1998, Frage 2002, and others). Nearly all is of liquid drops, whose works were divided by 0.78, the median ratio of the liquids' measured tensions to the calculated surface energies. Only six pairs on these crystals were scored, too few for a verdict. Changes between Ag, Cu, Co and Ni on TiN were 0.89 J/m² off, against 1.68 for predicting none. The one change of substrate was 2.7 J/m² off, against a single doubtful angle for Co on ZrN, so the least change is supported only for a change of metal. On TiN and TiC, Ag, Cu, Co and Sn came out 0.5 to 1.2 J/m² too high. Pairs that reacted in the laboratory or were disputed were left out, though some are allowed here, such as Co on TiC. The angle was not scored, and the height is unchecked. Those six are all on the rock salt structure. Two that were found later, Cu on Mo₂C and Ag on Ti₂SnC, were missed by 0.1 and 0.2 J/m². The second was calculated to wet fully, so its value is just twice silver's surface energy. The other structures are unchecked, as are films of Sb, Bi and compounds.", "properties": {"work of adhesion": {"bar": "missed, with an error in a change of 1.30 J/m² where at most 0.45 was allowed, on 4 independent changes where 8 were needed", "least_change_taken_as_resolved": "1.5 J/m²"}}}, "known_limit": "The work to part is the strained film's, while the metal's surface energy is the unstrained one. The contact angle, the cap on the work of adhesion and any interface energy therefore mix the two, and may be biased where the strain changes the film's area by over 5%, as it does in this cell. The size of that bias wasn't calculated.", "warnings": ["The film is perfectly ordered, and none of its elements is let gather at a face. Its contact angle is only formal."], "work_of_adhesion_J_per_m2": 1.69, "work_to_part_J_per_m2": 1.69, "work_to_part_before_sides_relax_J_per_m2": 2.02, "work_to_part_by_PET_MAD_J_per_m2": 0.75, "given_back_as_sides_relax_J_per_m2": {"film": 0.27, "ceramic": 0.06}, "contact_angle_degrees": 79, "metal_surface_energy_J_per_m2": 1.41, "ceramic_surface_energy_mean_of_both_faces_J_per_m2": 2.44, "first_layer_above_highest_ceramic_atom_angstrom": 2.05, "first_layer_to_nearest_ceramic_atom": {"Au–Ta": {"least_angstrom": 2.99, "mean_angstrom": 3.17, "film_atoms": 6, "film_atoms_near_the_least": 5, "near_means_within_angstrom": 0.35}, "Au–N": {"least_angstrom": 2.23, "mean_angstrom": 2.57, "film_atoms": 6, "film_atoms_near_the_least": 3, "near_means_within_angstrom": 0.35}, "Cu–Ta": {"least_angstrom": 2.88, "mean_angstrom": 2.99, "film_atoms": 6, "film_atoms_near_the_least": 6, "near_means_within_angstrom": 0.35}, "Cu–N": {"least_angstrom": 1.97, "mean_angstrom": 2.01, "film_atoms": 6, "film_atoms_near_the_least": 6, "near_means_within_angstrom": 0.35}}, "in_the_top_angstrom_of_a_cell_of_the_bare_face": "1 N and 1 Ta", "area_angstrom2": 84.4, "film_principal_strains": [0.0694, 0.0189], "angle_as_laid_between_film_shortest_in_plane_bond_and_face_shortest_repeat_degrees": 38.4, "k_mesh": [3, 3, 1], "crystals": ["TaN is indexed in P-6m2, with a = 2.930 Å, c = 2.880 Å, as DFT relaxed it. It started from the Crystallography Open Database's entry 1538016, which PET-MAD relaxed first.", "CuAu is indexed in P4/mmm, with a = 2.845 Å, c = 3.533 Å, as DFT relaxed it. It started from the Crystallography Open Database's entry 9004223, which PET-MAD relaxed first."], "structure_relaxed_by_PET_MAD": {"cell_angstrom": [[-2.93, -8.64, 0.0], [8.789, -2.88, 0.0], [0.0, 0.0, 28.254]], "elements": ["Ta", "Ta", "Ta", "Ta", "Ta", "Ta", "Ta", "Ta", "Ta", "Ta", "N", "N", "N", "N", "N", "N", "N", "N", "N", "N", "Ta", "Ta", "Ta", "Ta", "Ta", "Ta", "Ta", "Ta", "Ta", "Ta", "N", "N", "N", "N", "N", "N", "N", "N", "N", "N", "Ta", "Ta", "Ta", "Ta", "Ta", "Ta", "Ta", "Ta", "Ta", "Ta", "N", "N", "N", "N", "N", "N", "N", "N", "N", "N", "Ta", "Ta", "Ta", "Ta", "Ta", "Ta", "Ta", "Ta", "Ta", "Ta", "N", "N", "N", "N", "N", "N", "N", "N", "N", "N", "Cu", "Cu", "Cu", "Cu", "Cu", "Cu", "Au", "Au", "Au", "Au", "Au", "Au", "Cu", "Cu", "Cu", "Cu", "Cu", "Cu", "Au", "Au", "Au", "Au", "Au", "Au", "Cu", "Cu", "Cu", "Cu", "Cu", "Cu", "Au", "Au", "Au", "Au", "Au", "Au", "Cu", "Cu", "Cu", "Cu", "Cu", "Cu", "Au", "Au", "Au", "Au", "Au", "Au"], "positions_angstrom": [[4.371, -10.097, 5.958], [4.371, -1.457, 5.958], [1.441, -1.457, 5.958], [4.371, -7.217, 5.958], [1.441, -7.217, 5.958], [-1.488, -7.217, 5.958], [4.371, -4.337, 5.958], [1.441, -4.337, 5.958], [7.301, -7.217, 5.958], [7.301, -4.337, 5.958], [5.835, -8.658, 5.5], [2.905, -8.658, 5.5], [-0.025, -8.658, 5.5], [5.835, -5.778, 5.5], [2.905, -5.778, 5.5], [-0.025, -5.778, 5.5], [5.835, -2.898, 5.5], [2.905, -2.898, 5.5], [-0.025, -2.898, 5.5], [8.764, -2.898, 5.5], [5.86, -8.641, 8.303], [2.93, -8.641, 8.303], [0.0, -8.641, 8.303], [5.86, -5.761, 8.303], [2.93, -5.761, 8.303], [0.0, -5.761, 8.303], [5.86, -2.881, 8.303], [2.93, -2.881, 8.303], [0.0, -2.881, 8.303], [0.0, -0.001, 8.303], [4.395, -7.2, 9.175], [1.465, -7.2, 9.175], [-1.465, -7.2, 9.175], [4.395, -4.32, 9.175], [1.465, -4.32, 9.175], [-1.465, -4.32, 9.175], [4.395, -1.44, 9.175], [1.465, -1.44, 9.175], [7.325, -4.32, 9.175], [4.395, -10.08, 9.175], [4.394, -8.642, 10.867], [1.47, -8.636, 10.869], [-1.464, -8.639, 10.858], [4.394, -5.764, 10.863], [1.47, -5.76, 10.862], [-1.463, -5.761, 10.855], [4.398, -2.878, 10.859], [1.464, -2.879, 10.853], [7.325, -5.762, 10.853], [7.325, -2.88, 10.86], [5.859, -7.21, 11.7], [2.936, -7.202, 11.732], [0.008, -7.192, 11.7], [5.865, -4.32, 11.696], [2.929, -4.326, 11.699], [0.007, -4.32, 11.7], [2.933, -10.08, 11.722], [2.932, -1.436, 11.695], [-0.004, -1.442, 11.705], [5.857, -10.09, 11.7], [5.865, -8.656, 13.435], [2.931, -8.644, 13.484], [0.002, -8.626, 13.433], [5.855, -5.767, 13.423], [2.938, -5.749, 13.471], [0.01, -5.749, 13.442], [5.848, -2.886, 13.458], [2.939, -2.868, 13.421], [0.005, -2.876, 13.438], [-0.01, -0.008, 13.452], [4.448, -7.225, 14.167], [1.454, -7.17, 14.157], [-1.464, -7.197, 14.078], [4.396, -4.317, 14.062], [1.491, -4.276, 14.117], [-1.448, -4.325, 14.078], [4.361, -1.424, 14.115], [1.469, -1.427, 14.078], [7.286, -4.357, 14.128], [4.4, -10.11, 14.152], [3.925, -13.296, 16.057], [7.529, -15.37, 16.044], [4.586, -10.602, 16.087], [9.134, -12.268, 16.242], [5.173, -7.588, 16.054], [9.988, -9.553, 16.092], [6.529, -12.87, 16.34], [10.663, -14.421, 16.422], [7.299, -10.046, 16.36], [11.629, -11.54, 16.525], [4.901, -15.81, 16.343], [9.492, -17.051, 16.476], [5.635, -14.303, 18.36], [10.119, -15.744, 18.552], [6.637, -11.428, 18.462], [10.992, -12.932, 18.513], [7.6, -8.559, 18.477], [12.034, -9.957, 18.488], [3.993, -12.086, 18.332], [8.322, -13.704, 18.338], [4.968, -9.221, 18.328], [9.285, -10.71, 18.383], [2.948, -14.964, 18.305], [7.258, -16.505, 18.342], [3.01, -13.44, 20.538], [7.405, -14.88, 20.538], [3.987, -10.56, 20.538], [8.382, -12.0, 20.538], [4.964, -7.68, 20.538], [9.358, -9.12, 20.538], [5.696, -12.72, 20.538], [10.091, -14.16, 20.538], [6.673, -9.84, 20.538], [11.067, -11.28, 20.538], [4.72, -15.6, 20.538], [9.114, -17.04, 20.538], [4.739, -14.007, 22.754], [9.134, -15.447, 22.754], [5.716, -11.127, 22.754], [10.111, -12.567, 22.754], [6.693, -8.247, 22.754], [11.087, -9.687, 22.754], [3.03, -11.847, 22.754], [7.425, -13.287, 22.754], [4.007, -8.967, 22.754], [8.402, -10.407, 22.754], [2.054, -14.727, 22.754], [6.448, -16.167, 22.754]]}, "structure_relaxed_by_DFT": {"cell_angstrom": [[-2.93, -8.64, 0.0], [8.789, -2.88, 0.0], [0.0, 0.0, 28.254]], "elements": ["Ta", "Ta", "Ta", "Ta", "Ta", "Ta", "Ta", "Ta", "Ta", "Ta", "N", "N", "N", "N", "N", "N", "N", "N", "N", "N", "Ta", "Ta", "Ta", "Ta", "Ta", "Ta", "Ta", "Ta", "Ta", "Ta", "N", "N", "N", "N", "N", "N", "N", "N", "N", "N", "Ta", "Ta", "Ta", "Ta", "Ta", "Ta", "Ta", "Ta", "Ta", "Ta", "N", "N", "N", "N", "N", "N", "N", "N", "N", "N", "Ta", "Ta", "Ta", "Ta", "Ta", "Ta", "Ta", "Ta", "Ta", "Ta", "N", "N", "N", "N", "N", "N", "N", "N", "N", "N", "Cu", "Cu", "Cu", "Cu", "Cu", "Cu", "Au", "Au", "Au", "Au", "Au", "Au", "Cu", "Cu", "Cu", "Cu", "Cu", "Cu", "Au", "Au", "Au", "Au", "Au", "Au", "Cu", "Cu", "Cu", "Cu", "Cu", "Cu", "Au", "Au", "Au", "Au", "Au", "Au", "Cu", "Cu", "Cu", "Cu", "Cu", "Cu", "Au", "Au", "Au", "Au", "Au", "Au"], "positions_angstrom": [[4.371, -10.097, 5.958], [4.371, -1.457, 5.958], [1.441, -1.457, 5.958], [4.371, -7.217, 5.958], [1.441, -7.217, 5.958], [-1.488, -7.217, 5.958], [4.371, -4.337, 5.958], [1.441, -4.337, 5.958], [7.301, -7.217, 5.958], [7.301, -4.337, 5.958], [5.835, -8.658, 5.5], [2.905, -8.658, 5.5], [-0.025, -8.658, 5.5], [5.835, -5.778, 5.5], [2.905, -5.778, 5.5], [-0.025, -5.778, 5.5], [5.835, -2.898, 5.5], [2.905, -2.898, 5.5], [-0.025, -2.898, 5.5], [8.764, -2.898, 5.5], [5.86, -8.641, 8.303], [2.93, -8.641, 8.303], [0.0, -8.641, 8.303], [5.86, -5.761, 8.303], [2.93, -5.761, 8.303], [0.0, -5.761, 8.303], [5.86, -2.881, 8.303], [2.93, -2.881, 8.303], [0.0, -2.881, 8.303], [0.0, -0.001, 8.303], [4.395, -7.2, 9.175], [1.465, -7.2, 9.175], [-1.465, -7.2, 9.175], [4.395, -4.32, 9.175], [1.465, -4.32, 9.175], [-1.465, -4.32, 9.175], [4.395, -1.44, 9.175], [1.465, -1.44, 9.175], [7.325, -4.32, 9.175], [4.395, -10.08, 9.175], [4.387, -8.64, 10.866], [1.469, -8.637, 10.866], [-1.468, -8.639, 10.851], [4.39, -5.76, 10.858], [1.468, -5.758, 10.86], [-1.466, -5.759, 10.851], [4.396, -2.877, 10.857], [1.464, -2.878, 10.851], [7.322, -5.759, 10.851], [7.318, -2.879, 10.859], [5.854, -7.203, 11.696], [2.93, -7.198, 11.732], [0.003, -7.19, 11.696], [5.855, -4.319, 11.699], [2.929, -4.317, 11.7], [0.004, -4.316, 11.695], [2.924, -10.078, 11.731], [2.929, -1.433, 11.696], [-0.009, -1.44, 11.696], [5.851, -10.085, 11.697], [5.859, -8.649, 13.402], [2.925, -8.637, 13.474], [-0.01, -8.624, 13.401], [5.852, -5.761, 13.401], [2.934, -5.747, 13.448], [0.0, -5.751, 13.41], [5.848, -2.885, 13.442], [2.93, -2.872, 13.402], [-0.004, -2.877, 13.403], [-0.01, -0.003, 13.414], [4.445, -7.224, 14.101], [1.446, -7.166, 14.09], [-1.47, -7.196, 14.028], [4.391, -4.314, 14.031], [1.479, -4.28, 14.054], [-1.46, -4.328, 14.021], [4.332, -1.408, 14.105], [1.45, -1.427, 14.02], [7.295, -4.353, 14.059], [4.404, -10.105, 14.092], [4.147, -13.359, 15.99], [7.483, -15.42, 15.98], [4.627, -10.606, 16.008], [9.388, -12.531, 16.019], [5.171, -7.522, 15.978], [9.999, -9.561, 16.012], [6.728, -12.879, 16.209], [10.927, -14.572, 16.365], [7.341, -10.1, 16.26], [11.696, -11.513, 16.463], [4.909, -15.917, 16.219], [9.466, -17.042, 16.407], [5.785, -14.362, 18.208], [10.276, -15.82, 18.486], [6.78, -11.501, 18.377], [11.176, -13.005, 18.427], [7.748, -8.643, 18.383], [12.218, -10.006, 18.432], [4.165, -12.137, 18.245], [8.473, -13.806, 18.172], [5.12, -9.237, 18.186], [9.373, -10.856, 18.212], [3.09, -14.984, 18.172], [7.34, -16.574, 18.262], [3.069, -13.475, 20.408], [7.463, -14.915, 20.408], [4.045, -10.595, 20.408], [8.44, -12.035, 20.408], [5.022, -7.714, 20.408], [9.417, -9.155, 20.408], [5.754, -12.754, 20.408], [10.149, -14.194, 20.408], [6.731, -9.874, 20.408], [11.126, -11.314, 20.408], [4.778, -15.635, 20.408], [9.172, -17.075, 20.408], [4.798, -14.041, 22.624], [9.192, -15.481, 22.624], [5.774, -11.161, 22.624], [10.169, -12.601, 22.624], [6.751, -8.281, 22.624], [11.146, -9.721, 22.624], [3.089, -11.881, 22.624], [7.483, -13.321, 22.624], [4.065, -9.001, 22.624], [8.46, -10.441, 22.624], [2.112, -14.761, 22.624], [6.507, -16.201, 22.624]]}, "run_times": ["search of a film's placings with PET-MAD (128 atoms): 76 s on 16 vCPUs (Intel Xeon).", "r²SCAN+rVV10 relaxation of a slab, 5 runs (48 to 128 atoms): 56 to 661 s each on 16 vCPUs (AMD EPYC, Intel Xeon)."]}